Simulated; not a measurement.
{"series": "Permittivity and gap: anatase TiO₂ with n times 2 Sc for Ti and 1 Mo for Ti, in the lowest arrangement found, stress-free", "what_changes": "the share", "about": "These values are gathered from the members' own records, and the series may have further members that aren't given here. A pair of members is compared in the methods that have both. The methods disagree on it if two put it in opposite orders, each by more than any stated margin, and it's otherwise too close to tell if one is within that margin. Signs are counted likewise. A percentage is null where the mean size is within the margin. Agreement between methods doesn't show that they're right.", "quantities": [{"quantity": "1000 over the mean static permittivity", "methods_and_checks": [{"for": ["n = 0"], "about": "DFT in VASP at 0 K, in small ordered cells, from structures that the learned potential PET-MAD proposed. Each functional has its own relaxations. A ferroelectric cell's permittivity is that of one frozen domain. So a dopant or strain that makes it more polar can lower it here, and yet raise it at room temperature, by bringing the Curie point nearer. No such permittivity has a check against measurements. Of the checks against measurements that bear on such cells, r²SCAN+rVV10 passed 1 and missed 2, as the members' records say."}, {"for": ["n = 1 in 16 formula units, Ti₁₃Sc₂MoO₃₂", "n = 1 in 8 formula units, Ti₅Sc₂MoO₁₆"], "about": "DFT in VASP at 0 K, in small ordered cells, from structures that the learned potential PET-MAD proposed. Each functional has its own relaxations. A ferroelectric cell's permittivity is that of one frozen domain. So a dopant or strain that makes it more polar can lower it here, and yet raise it at room temperature, by bringing the Curie point nearer. No such permittivity has a check against measurements. Of the checks against measurements that bear on such cells, r²SCAN+rVV10 passed 1 and missed 3, as the members' records say. It missed the check of changes with doping and alloying. A doped cell is one arrangement in one shape of cell, either of which can decide the sign of a change."}], "members": [{"member": "n = 0", "r²SCAN+rVV10": 21.0, "LDA": 22.4}, {"member": "n = 1 in 16 formula units, Ti₁₃Sc₂MoO₃₂", "note": "As the cell repeats, its added Sc and Mo atoms form endless sheets of sites under 4 Å apart. Its own record lists a doubt.", "r²SCAN+rVV10": 13.0, "LDA": 20.5}, {"member": "n = 1 in 8 formula units, Ti₅Sc₂MoO₁₆", "note": "As the cell repeats, its added Sc and Mo atoms form endless sheets of sites under 4 Å apart. By formal charges, its ions' shifts give a polarisation in µC/cm² of 2.4 in r²SCAN+rVV10, 2.6 in PBEsol and 2.5 in the LDA. Its own record lists a doubt.", "r²SCAN+rVV10": 15.2, "LDA": 21.3}], "agreement": {"margin": 0.4, "all methods": {"on_each_member's_sign": {"agree": 3, "disagree": 0}, "on_each_pair's_order": {"agree": 3, "disagree": 0}}, "LDA against r²SCAN+rVV10": {"on_each_member's_sign": {"agree": 3, "disagree": 0}, "on_each_pair's_order": {"agree": 3, "disagree": 0}, "mean_difference": 5.0, "mean_absolute_difference_as_percent_of_the_mean_size": 30.5, "mean_absolute_difference_in_changes_between_members_as_percent_of_their_mean_size": 76.3}}}, {"quantity": "the permittivity between fields of ±1 MV/cm along the most polarisable axis", "methods_and_checks": [{"for": ["n = 0"], "about": "DFT in VASP at 0 K, in small ordered cells, from structures that the learned potential PET-MAD proposed. Each functional has its own relaxations. Of the checks against measurements that bear on such cells, r²SCAN+rVV10 passed none and missed 1, as the members' records say."}, {"for": ["n = 1 in 16 formula units, Ti₁₃Sc₂MoO₃₂", "n = 1 in 8 formula units, Ti₅Sc₂MoO₁₆"], "about": "DFT in VASP at 0 K, in small ordered cells, from structures that the learned potential PET-MAD proposed. Each functional has its own relaxations. Of the checks against measurements that bear on such cells, r²SCAN+rVV10 passed none and missed 1, as the members' records say. A doped cell is one arrangement in one shape of cell, either of which can decide the sign of a change."}], "members": [{"member": "n = 0", "r²SCAN+rVV10": 57.3, "LDA": 53.1}, {"member": "n = 1 in 16 formula units, Ti₁₃Sc₂MoO₃₂", "note": "As the cell repeats, its added Sc and Mo atoms form endless sheets of sites under 4 Å apart. Its own record lists a doubt.", "r²SCAN+rVV10": 67.2, "LDA": 56.6}, {"member": "n = 1 in 8 formula units, Ti₅Sc₂MoO₁₆", "note": "As the cell repeats, its added Sc and Mo atoms form endless sheets of sites under 4 Å apart. Its own record lists a doubt.", "r²SCAN+rVV10": 73.3, "LDA": 60.9}], "agreement": {"margin": 1.8, "all methods": {"on_each_member's_sign": {"agree": 3, "disagree": 0}, "on_each_pair's_order": {"agree": 3, "disagree": 0}}, "LDA against r²SCAN+rVV10": {"on_each_member's_sign": {"agree": 3, "disagree": 0}, "on_each_pair's_order": {"agree": 3, "disagree": 0}, "mean_difference": -9.07, "mean_absolute_difference_as_percent_of_the_mean_size": 13.8, "mean_absolute_difference_in_changes_between_members_as_percent_of_their_mean_size": 51.3}}}, {"quantity": "the gap, in eV", "methods_and_checks": [{"for": ["n = 0"], "about": "DFT in VASP at 0 K, in small ordered cells, from structures that the learned potential PET-MAD proposed. Each functional has its own relaxations, but for the hybrids and any G₀W₀, which are on the r²SCAN+rVV10 structures. Of the checks against measurements that bear on such cells, HSE06 passed 1 and missed none, as the members' records say."}, {"for": ["n = 1 in 16 formula units, Ti₁₃Sc₂MoO₃₂", "n = 1 in 8 formula units, Ti₅Sc₂MoO₁₆"], "about": "DFT in VASP at 0 K, in small ordered cells, from structures that the learned potential PET-MAD proposed. Each functional has its own relaxations, but for the hybrids and any G₀W₀, which are on the r²SCAN+rVV10 structures. Of the checks against measurements that bear on such cells, HSE06 passed 1 and missed none, as the members' records say. A doped cell is one arrangement in one shape of cell, either of which can decide the sign of a change."}], "members": [{"member": "n = 0", "r²SCAN+rVV10": 2.55, "LDA": 2.11, "HSE06": 3.69, "dielectric-dependent hybrid": 3.5, "G₀W₀": 3.91}, {"member": "n = 1 in 16 formula units, Ti₁₃Sc₂MoO₃₂", "note": "As the cell repeats, its added Sc and Mo atoms form endless sheets of sites under 4 Å apart. Its own record lists a doubt.", "r²SCAN+rVV10": 2.52, "LDA": 2.12, "HSE06": 3.63, "dielectric-dependent hybrid": 3.54}, {"member": "n = 1 in 8 formula units, Ti₅Sc₂MoO₁₆", "note": "As the cell repeats, its added Sc and Mo atoms form endless sheets of sites under 4 Å apart. Its own record lists a doubt.", "r²SCAN+rVV10": 2.26, "LDA": 1.91, "HSE06": 3.29, "dielectric-dependent hybrid": 3.32}], "agreement": {"margin": 0.02, "all methods": {"on_each_member's_sign": {"agree": 3, "disagree": 0}, "on_each_pair's_order": {"agree": 2, "disagree": 1}}, "LDA against r²SCAN+rVV10": {"on_each_member's_sign": {"agree": 3, "disagree": 0}, "on_each_pair's_order": {"agree": 2, "disagree": 0, "too_close_to_tell": 1}, "mean_difference": -0.397, "mean_absolute_difference_as_percent_of_the_mean_size": 16.2, "mean_absolute_difference_in_changes_between_members_as_percent_of_their_mean_size": 31.0}, "HSE06 against r²SCAN+rVV10": {"on_each_member's_sign": {"agree": 3, "disagree": 0}, "on_each_pair's_order": {"agree": 3, "disagree": 0}, "mean_difference": 1.09, "mean_absolute_difference_as_percent_of_the_mean_size": 44.7, "mean_absolute_difference_in_changes_between_members_as_percent_of_their_mean_size": 37.9}, "dielectric-dependent hybrid against r²SCAN+rVV10": {"on_each_member's_sign": {"agree": 3, "disagree": 0}, "on_each_pair's_order": {"agree": 2, "disagree": 1}, "mean_difference": 1.01, "mean_absolute_difference_as_percent_of_the_mean_size": 41.3, "mean_absolute_difference_in_changes_between_members_as_percent_of_their_mean_size": 37.9}}}]}